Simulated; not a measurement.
{"formula": "MgHg2Se2S", "space_group": "Cmc2_1", "property": "vacancy", "of": {"defect": "Mg vacancy", "charge": 0}, "method": {"name": "r²SCAN+rVV10 supercell, relaxed in a fixed cell", "program": "dft", "known_error": "In 25 pure metals the vacancy's energy was 0.3 eV from the measured one on average and up to 1.1 eV off, and five vacancies other than O's in compounds with a gap were 0.2 to 1.1 eV too low; no alloy or metallic compound was checked, and of magnetic compounds only two oxides, whose O vacancies were 0.3 and 0.9 eV too high."}, "notes": ["It is in a supercell of 72 atoms that repeats every 12.7 Å.", "In the compound the chemical potential of Mg is at most its element's, and wherever it is lower, the vacancy costs less by as much.", "Only the neutral defect was calculated, though in a crystal with a gap a charged one may cost less.", "The values leave out spin–orbit coupling.", "The remaining notes are on the crystal's structure and ground state.", "Without spin–orbit coupling, a narrow gap in r²SCAN+rVV10 of a compound of Sb, Te, Hg or Tl can be too wide as well as too narrow."], "caution": "Some of these results are doubtful; see the notes after them.", "values": {"formation_energy_with_its_atom_put_in_its_element_eV": 4.53, "element_as": "hcp Mg (space group P6_3/mmc)", "change_of_net_moment_muB": 0.0}, "structure": {"cell": {"a": 12.689, "b": 7.304, "c": 6.915}, "sites": [["Mg", "4a", 0, 0.1529, 0], ["Hg", "8b", 0.1619, 0.3232, 0.4789], ["Se", "8b", 0.1591, 0.3288, 0.8652], ["S", "4a", 0, 0.1498, 0.3524]], "relaxed_in": "r²SCAN+rVV10", "starting_structure": "a calculated one from the Alexandria database"}, "ground_state": {"method": "r²SCAN+rVV10", "program": "dft", "energy_above_hull_meV_per_atom": 85, "magnetic_order": "none"}, "notes_on_the_results": {"notes": ["With no atom moved, it would take 5.51 eV in a run without spin, and perhaps far less with spin.", "Relaxing moves the nearest atoms: 2 S by 0.15 Å inwards on average; 2 Se by 0.60 Å inwards. The distances that shorten by 0.4 Å or more, to under 3.6 Å, are 1 Se–Se from 4.04 to 2.39 Å, 2 Hg–Hg from 4.11 to 3.45 Å and 2 S–Se from 4.04 to 3.54 Å. Further out, 2 Hg move by 0.6 Å.", "The crystal's gap in r²SCAN+rVV10 is 0.76 eV, and the vacancy leaves no level deep in it, and no free electrons or holes.", "A learned potential (PET-OMat) gave DFT its first guess. It also pushed the atoms around this vacancy to look for other minima, and the lowest that it reached in that way led DFT to a higher form. Four further starting structures for DFT had a new bond between two of the vacancy's anions. One of those gave the lowest form. Also relaxed: the same site from a pushed guess, 0.13 eV higher (its largest move is Se's 0.97 Å and its shortest new contact is S–Se at 2.25 Å); the same site from its first guess, 0.49 eV higher (its largest move is Se's 0.28 Å); the same site from a starting structure with bonded anions, 0.52 eV higher (its largest move is Se's 1.28 Å and its shortest new contact is S–Se at 2.26 Å); the same site from a starting structure with bonded anions, 0.88 eV higher."]}, "run_times": {"this_property": ["The learned potential PET-OMat, relaxations of a supercell with a vacancy (71 atoms, 1 defect position): 64 s on 16 vCPUs (AMD EPYC).", "r²SCAN+rVV10 relaxation in a fixed cell, 4 runs (71 atoms, 8 k-points): from 6 s (4 steps) to 10 s (14 steps) on one H100 GPU, summing to 32 s.", "r²SCAN+rVV10 relaxation in a fixed cell, 3 runs (8 k-points): from 43 s (72 atoms, 6 steps) to 4.6 min (71 atoms, 10 steps) on 16 vCPUs, summing to 6.8 min.", "r²SCAN+rVV10 single point, 9 runs: from 20 s (12 atoms, 48 k-points) to 6.0 min (71 atoms, 8 k-points, spin-polarised) on 4 vCPUs, summing to 28 min.", "r²SCAN+rVV10 single point, 7 runs (71 atoms): from 6 s to 7 s (both of those: 8 k-points, spin-polarised) on one H100 GPU, summing to 43 s.", "r²SCAN+rVV10 single point (71 atoms, 3×3×3 k-mesh): 2.6 min on 16 vCPUs (AMD EPYC).", "Together these used 4.7 vCPU-hours and 75 s of an H100.", "Its runs, timed or not, include those on the perfect crystal, but not any shared ones behind its element's energy."]}}